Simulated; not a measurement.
{"formula": "Ag2CdSiSe4", "space_group": "I-42m", "property": "point defect", "of": {"defect": "Si vacancy"}, "method": {"name": "r²SCAN+rVV10 supercell at one k-point, searched from several starting structures in PBEsol, corrected for its size, and set against HSE06's band edges", "program": "VASP 6.6.1, with our DFT code for the band edges and the permittivity, and pydefect 0.10.1 for the correction", "known_error": "This sort of defect wasn't checked systematically, but donors' levels deeper than 0.1 eV were 0.4 eV from measured ones on average, and anion vacancies' 0.6 eV; formation energies were 0.5 eV off for Schottky and Frenkel pairs, nearly all in halides, and a like calculation of neutral oxygen vacancies was 0.8 eV off."}, "notes": ["Charges from +4 to −4 were calculated, in a supercell of 48 atoms whose images lie 11.0 Å apart. There, at one mean-value k-point, away from Γ, VASP relaxed 59 defect structures with PBEsol, and then, with r²SCAN+rVV10, the best at each charge that the defect held. A relaxation stops, often at its first step in the second functional, once it is predicted to gain under 4 meV more in the first or 8 meV in the second, and that gain is counted. One that runs out of steps may have up to 50 meV left. The size correction (after Kumagai and Oba) uses a static permittivity of 9.1 to 10.7 by axis.", "The remaining notes are on the crystal's structure and ground state.", "Another structure of this formula, one from our own calculations in space group I-4, lies 12 meV per atom below the crystal.", "r²SCAN+rVV10 puts Cu's and Ag's filled d levels too high, so such a compound's gap is typically 0.6 to 1.1 eV too narrow, and can close."], "values": {"host_band_gap_eV": 1.4, "stable_charges": null, "transition_levels": [{"charges": "+2/0", "above_valence_band_eV": null, "below_conduction_band_eV": null}, {"charges": "0/-1", "above_valence_band_eV": null, "below_conduction_band_eV": null}, {"charges": "-1/-2", "above_valence_band_eV": null, "below_conduction_band_eV": null}], "formation_energy_with_fermi_level_at_valence_band_top_eV": {"+2": 1.49, "+1": 1.93, "0": null, "-1": null, "-2": null, "-3": null, "-4": null}, "formation_energy_with_fermi_level_in_mid_gap_eV": null, "growth_for_these_energies": {"favours_the_defect": "most", "chemical_potentials_from_elements_at_0_K_eV": {"Si": -1.49}, "in_equilibrium_with": ["the phases into which the crystal would decompose, in its place", "solid SiSe₂ (structure by analogy)", "solid Ag₈SiSe₆ from Alexandria", "solid AgSe₂ (structure by analogy)"]}, "opposite_growth": {"chemical_potentials_from_elements_at_0_K_eV": {"Si": -0.54}, "in_equilibrium_with": ["the phases into which the crystal would decompose, in its place", "elemental Ag", "solid SiSe₂ (structure by analogy)", "solid Ag₈SiSe₆ from Alexandria"], "adds_to_formation_energy_eV": 0.94}}, "structure": {"cell": {"a": 5.805, "c": 12.01}, "sites": [["Ag", "4d", 0, 0.5, 0.25], ["Cd", "2a", 0, 0, 0], ["Si", "2b", 0, 0, 0.5], ["Se", "8i", 0.2217, 0.2217, 0.3846]], "relaxed_in": "r²SCAN+rVV10", "starting_structure": "a calculated one, made by putting other elements into a structure from the Materials Project or the Crystallography Open Database and relaxing it with the learned potential PET-OMat"}, "ground_state": {"method": "r²SCAN+rVV10", "program": "our DFT code", "energy_above_hull_meV_per_atom": 30, "magnetic_order": "none"}, "notes_on_the_results": {"notes": ["Aligned by the mean electrostatic potential, HSE06's valence-band top lies 0.38 eV below r²SCAN+rVV10's, and its conduction-band bottom 0.26 eV above r²SCAN+rVV10's, whose gap is 0.76 eV with the supercell's settings. Unless it is said below, a deep level stays put while those edges move, so its depth changes by that edge's shift.", "At a charge of −2, with two unpaired electrons and 48% of the atoms' spin on four Se, its 4 nearest Se (at first 2.29 Å away) move by up to 0.4 Å inwards. At a charge of −1, with one unpaired electron and 42% of the atoms' spin on two Se, its 4 nearest Se (at first 2.29 Å away) move by up to 0.1 Å outwards and 0.5 Å inwards. At a charge of 0, one Se atom nearby moves 2.1 Å, into the empty site, and then has 3 Se at 2.47 to 2.50 Å. At a charge of +2, one Se atom nearby moves 2.2 Å, into the empty site, and then has 3 Se at 2.39 to 2.44 Å.", "These energies put the crystal 30 meV per atom above its competing phases of other formulas, which is within the functional's error, so it is taken as level with them, which narrows the chemical potentials' range or fixes them.", "The following capture's numbers are only for information, and aren't settled, since the energy of one of its two charges isn't. At a charge of −1 the defect can capture a hole from the valence-band top, which frees 0.70 eV. The atoms then rearrange, by 27.2 amu^½ Å in mass-weighted distance, and give 0.20 eV to phonons, so the emission peaks at 0.50 eV. Of that relaxation, 0.05 eV is the correction for the cell's size, mostly for the ions' polarisation beyond it. The motion and its forces are only those within the cell. An atom moves by 1.5 Å or more, so that distance is too long if a like site lies nearer. By the forces that set off that motion, the phonons' mean energy is 9 meV, and so the Huang–Rhys factor is 23. That makes the band 0.10 eV wide at half its height in the cold, and 0.24 eV at 300 K. The two states' parabolas cross 0.31 eV up, which is the classical barrier to capture without light. Any error in HSE06's gap passes into these energies. One pair of parabolas doesn't describe so long a move, so the phonons' energy, the Huang–Rhys factor and the barrier can't be trusted. In our tests in GaN, this method's emission peaks were 0.15 to 0.9 eV too low.", "At a charge of +4 at least one starting structure didn't settle, or rearranged the whole cell, and is left out. At a charge of −2 or above, the vacancy's holes can bond the anions around it in many ways. So further starting structures brought those anions together, or moved one towards the empty site. The most promising new structures, if any, were also relaxed in r²SCAN+rVV10, and count where it finds them clearly lower. A still lower one isn't ruled out. The spin isn't settled, since with three unpaired electrons the charge of −1 lies only about 0.14 eV higher than with one; and with no unpaired electrons the charge of −2 lies only about 0.04 eV higher than with two.", "This method gives each carrier all of its band edge's move from r²SCAN to HSE06, or none of it, though a carrier may really take a part. Carriers that several atoms near the defect share are given none, which may leave the calculated state too low at a charge of +4, +3, +2, 0, −1, −2 and −3. Carriers in a wide orbital are given all of it, which raises the calculated state by 0.8 eV at a charge of +4, and may be too much. So the energy at a charge of +4, +3, 0, −1 or −2 turns on that, and isn't settled. That leaves the list of stable charges, the formation energy in mid-gap and the levels (+2/0), (0/−1) and (−1/−2) unsettled.", "These numbers aren't settled, and are only for information. With the Fermi level at the valence-band top, the formation energy came out at 3.57 eV at a charge of +4, 2.46 eV at +3, 2.26 eV at 0, 2.96 eV at −1 and 4.07 eV at −2. In mid-gap the formation energy came out at 2.26 eV.", "The size correction reaches 3.5 eV, so the energy at a charge of −3 and −4 is less sure. Each charge's spin was chosen at a k-point that splits degenerate levels, and in PBEsol unless another came close there, so a higher one may be the true one. At a charge of 0 and +2 it has in effect become Se on Si's site beside a vacancy of Se. No barrier to that change was calculated, so a plain vacancy may persist, with other levels. Only the nearest neighbours are listed, so longer bonds may be left out.", "Separate calculations, on this crystal or similar ones, suggest that, at a charge of −3 or −4, the vacancy may have a lower structure than this search found, in which an atom of another element has left its own site for the empty one. So the values that this is estimated to change most aren't given, and others may be off by some tenths of an eV. The other values and notes are for the structures that were found, which may persist behind a barrier that wasn't calculated."]}, "run_times": {"this_property": ["Our DFT code, r²SCAN single point, 2 runs (8 atoms): 8 s (200 k-points) and 9 s (75 k-points) on 4 vCPUs.", "Our DFT code, r²SCAN single point with band energies, 3 runs (8 atoms): from 7 s (5×5×5 k-mesh, bands at 4 k-points) to 16 s (147 k-points, bands at 71 k-points) on 4 vCPUs, summing to 34 s.", "Our DFT code, HSE06 single point with band energies (8 atoms, 75 k-points, bands at 2 k-points): 79 s on 16 vCPUs (Intel Xeon).", "Our DFT code, r²SCAN DFPT Γ-point phonons, permittivity and Born charges with their ground state (8 atoms, 147 k-points, 8×8×8 k-mesh for the density and further k-points of its own for the field's response): 8.8 min on 4 vCPUs (Intel Xeon Platinum 8259CL).", "pydefect, finite-size charge corrections, 64 runs: 2 to 5 s each on 4 vCPUs (Intel Xeon), summing to 2.5 min.", "Its runs, timed or not, include those on the perfect crystal, and any on an element, but not those behind its hull of competing phases."]}}